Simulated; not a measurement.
{"formula": "Cs2Cu2TiS4", "space_group": "P4_2/mcm", "property": "refractive index and optical absorption", "method": {"name": "r²SCAN+rVV10 by independent particles, moved to HSE06's gap, without excitons, local fields, phonons or spin–orbit coupling", "program": "dft", "known_error": "In our tests on 54 crystals with direct gaps over 1.2 eV, it missed the refractive index measured below the gap by 3% on average, while Abbe numbers were about a quarter too high, and absorption near the edge was often only half the measured."}, "notes": ["The onsets share the error of HSE06's gap. In our tests on nine compounds of Cu with an early transition metal, HSE06 was usually too wide, by 0.3 eV on average, and in two such oxides of Ag it was within 0.25.", "The remaining notes are on the crystal's structure and ground state.", "r²SCAN+rVV10 puts Cu's and Ag's filled d levels too high, so such a compound's gap is typically 0.6 to 1.1 eV too narrow, and can close."], "caution": "Some of these results are doubtful; see the notes after them.", "structure": {"cell": {"a": 5.616, "c": 13.784}, "sites": [["Cs", "4i", 0.2608, 0.2608, 0], ["Cu", "4e", 0, 0.5, 0.25], ["Ti", "2b", 0, 0, 0.25], ["S", "8o", 0.2388, 0.2388, 0.3408]], "relaxed_in": "r²SCAN+rVV10", "starting_structure": "a calculated one from the Open Quantum Materials Database"}, "values": {"refractive_index_at_long_wavelengths": 2.3, "electronic_permittivity": 5.27, "refractive_index_at_589_nm": 2.45, "refractive_index_at_589_nm_by_polarisation": {"across c": 2.53, "along c": 2.28}, "birefringence_at_long_wavelengths": 0.18, "birefringence_at_589_nm": 0.242, "abbe_number": null, "onset_of_direct_absorption_at_1_per_μm_eV": 3.02, "onset_above_band_gap_eV": 0.48, "onset_of_direct_absorption_at_10_per_μm_eV": 3.37, "direct_absorption_at_589_nm_per_μm": 0, "efficiency_of_an_ideal_solar_cell_0.5_μm_thick_by_direct_absorption_percent": 3.6}, "ground_state": {"method": "r²SCAN+rVV10", "program": "dft", "energy_above_hull_meV_per_atom": 0, "magnetic_order": "none"}, "notes_on_the_results": {"notes": ["Every transition is moved up by 0.95 eV, which makes the least direct gap 2.96 eV, as in HSE06. The band gap in HSE06 is 2.54 eV, and without phonons nothing is absorbed between the two.", "The transition across r²SCAN+rVV10's least direct gap, at Γ, is forbidden or nearly so: its Kane energy 2|p|²/m is under 0.01 eV. The first transition at that point whose mean Kane energy is 1 eV or more lies 0.05 eV higher.", "The polarisations' onsets lie close together: their spread, from where one reaches 1 per μm to where all do, is 0.07 eV.", "Up to 10 eV, the mean ε₂, smoothed by 0.1 eV, has peaks of 6.0 at 3.9 eV, 5.6 at 4.6 eV, 6.2 at 6.8 eV and 5.6 at 9.0 eV.", "The mean index rises by 0.1471 from 656 to 486 nm, for an Abbe number of 9.8, which doesn't count, since with phonons the crystal would absorb some of that light across its indirect gap.", "Sunlight (AM1.5G) offers 5.7 mA/cm² above the band gap of 2.54 eV, of which a film 500 nm thick on a mirror, with no reflection at its front, absorbs 1.8 by direct transitions. With only the radiative loss of a perfect absorber with that gap, a film's efficiency would be 3.6%. With so indirect a gap a real film also absorbs with a phonon's help, as silicon does, and could be far more efficient."]}, "run_times": {"this_property": ["HSE06 single point (18 atoms, 32 k-points): 31 s on 16 vCPUs (Intel Xeon).", "r²SCAN+rVV10 single point with independent-particle optics (18 atoms, 36 k-points, 182 bands, k·p interpolation between the k-points): 49 s on 4 vCPUs (AMD EPYC).", "r²SCAN+rVV10 single point with independent-particle optics (18 atoms, 36 k-points, 1 k-point for the optics, 41 empty bands): 25 s on 4 vCPUs (AMD EPYC).", "Together these used 13 vCPU-minutes."]}}